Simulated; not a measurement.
{"material": "amorphous Ti₀.₅Zr₀.₅O₁.₇₁N₀.₁₉ on 4H-SiC", "family": "amorphous insulators on GaN and silicon carbide", "design": {"channel": "4H-SiC", "host": "Zr", "guest": "Ti", "share": 0.5, "nitrogen": 0.1}, "what": "one periodic stack of amorphous Ti₀.₅Zr₀.₅O₁.₇₁N₀.₁₉ and 4H-SiC(0001), with two interfaces", "formula": "Ti17Zr17C120H24N8O68Si120", "method": "Quenched from the melt with the learned potential PET-MAD, and partly relaxed in r²SCAN with the channel's inner planes held. The barriers use this stack's line-up, HSE06 edges for the channel, and dielectric-dependent PBE0 edges for the vibrating glass. The channel is two mirrored halves, whose backs are capped with hydrogen and face each other across a gap.", "check_against_measurements": {"summary": "Barriers for holes were compared with 18 photoemission values from three groups, mostly of simple oxides on GaN. A change of insulator within one group's values was 0.63 eV off, against 1.03 eV for predicting no change, but among the metal oxides alone it was hardly better than predicting no change. Barriers for electrons failed the same check (1.6 eV off, no better than no change), and oxynitrides, the interface's own dipole and the other properties are unchecked.", "properties": {"barrier for holes": {"bar": "missed, with an error in a change of 0.63 eV, where 0.5 was allowed and predicting no change gives 1.03", "least_change_taken_as_resolved": "0.65 eV"}}, "failed": {"barrier for electrons": "an error in a change of 1.63 eV, against a bar of 0.50 and 1.60 for predicting no change"}}, "known_limit": "Against 12 measured cases on GaN and SiC, ten of this method's conduction edges were within about 0.8 eV, as often high as low. MgO's was about 3 eV too low, and that of an oxide of Al and Ti 1.5 eV too high. So a change in the barrier for electrons between insulators was no better than predicting none.", "caveats": ["By our own rule, a cell is partly crystallised if its cations' strongest Bragg peak is over half a perfect crystal's. Glassy ones have 0.15 to 0.4 of it, and some lie between.", "The hybrid's gaps of these glasses can miss those of real films by about 2 eV either way. Silica's is 9.9 eV against a measured 8.9 (Afanas'ev and Stesmans, 2000), and MgO's barriers on GaN are 2.3 eV for holes and 0.1 for electrons, against a measured 1.2 and 2.8 (Supardan and colleagues, 2019)."], "quench_ps": 13.8, "partly_crystallised": false, "strongest_bragg_peak_of_the_cations": 0.225, "barriers_ev": {"electrons": -0.123, "holes": 1.224}, "r2scan_gap_at_one_k_point_ev": 1.855, "largest_force_left_ev_angstrom": 0.061, "structure_from_learned_potential": {"lattice_angstrom": [[9.228, 5.328, 0.0], [-9.228, 5.328, 0.0], [0.0, 0.0, 43.597]], "sites_fractional": [["Si", 0.0019, 0.5044, 0.6292], ["Si", 0.1663, 0.8369, 0.6271], ["Si", 0.0002, 0.0062, 0.628], ["Si", 0.1697, 0.3381, 0.6275], ["Si", 0.3355, 0.6688, 0.6274], ["Si", 0.3338, 0.1694, 0.6264], ["Si", 0.5032, 0.5052, 0.6279], ["Si", 0.6709, 0.8392, 0.6289], ["Si", 0.5001, 0.004, 0.6293], ["Si", 0.6678, 0.3344, 0.6314], ["Si", 0.8321, 0.6706, 0.6304], ["Si", 0.835, 0.1704, 0.6298], ["C", 0.1682, 0.6695, 0.614], ["C", 0.3341, 0.0017, 0.6133], ["C", 0.1665, 0.1704, 0.6134], ["C", 0.3357, 0.5028, 0.6134], ["C", 0.5024, 0.8371, 0.6147], ["C", 0.5037, 0.3375, 0.6147], ["C", 0.6688, 0.6715, 0.6143], ["C", 0.8341, 0.005, 0.6139], ["C", 0.6683, 0.1699, 0.6152], ["C", 0.8331, 0.5031, 0.6158], ["C", 0.9982, 0.8365, 0.6145], ["C", 0.001, 0.3368, 0.6147], ["Si", 0.1668, 0.6669, 0.5707], ["Si", 0.3337, 1.0, 0.5705], ["Si", 0.1661, 0.167, 0.5704], ["Si", 0.3338, 0.5003, 0.5705], ["Si", 0.5007, 0.8342, 0.5711], ["Si", 0.5015, 0.3343, 0.5712], ["Si", 0.6674, 0.6676, 0.571], ["Si", 0.8332, 0.0009, 0.5708], ["Si", 0.667, 0.1674, 0.5715], ["Si", 0.8328, 0.5003, 0.5718], ["Si", 0.999, 0.8335, 0.571], ["Si", 0.9996, 0.3337, 0.5712], ["C", 0.1667, 0.5, 0.5565], ["C", 0.3333, 0.8333, 0.5565], ["C", 0.1667, 1.0, 0.5565], ["C", 0.3333, 0.3333, 0.5565], ["C", 0.5, 0.6667, 0.5565], ["C", 0.5, 0.1667, 0.5565], ["C", 0.6667, 0.5, 0.5565], ["C", 0.8333, 0.8333, 0.5565], ["C", 0.6667, 1.0, 0.5565], ["C", 0.8333, 0.3333, 0.5565], ["C", 0.0, 0.6667, 0.5565], ["C", 0.0, 0.1667, 0.5565], ["Si", 0.1667, 0.5, 0.5131], ["Si", 0.3333, 0.8333, 0.5131], ["Si", 0.1667, 1.0, 0.5131], ["Si", 0.3333, 0.3333, 0.5131], ["Si", 0.5, 0.6667, 0.5131], ["Si", 0.5, 0.1667, 0.5131], ["Si", 0.6667, 0.5, 0.5131], ["Si", 0.8333, 0.8333, 0.5131], ["Si", 0.6667, 1.0, 0.5131], ["Si", 0.8333, 0.3333, 0.5131], ["Si", 0.0, 0.6667, 0.5131], ["Si", 0.0, 0.1667, 0.5131], ["C", 0.1667, 0.6667, 0.4986], ["C", 0.3333, 0.0, 0.4986], ["C", 0.1667, 0.1667, 0.4986], ["C", 0.3333, 0.5, 0.4986], ["C", 0.5, 0.8333, 0.4986], ["C", 0.5, 0.3333, 0.4986], ["C", 0.6667, 0.6667, 0.4986], ["C", 0.8333, 0.0, 0.4986], ["C", 0.6667, 0.1667, 0.4986], ["C", 0.8333, 0.5, 0.4986], ["C", 0.0, 0.8333, 0.4986], ["C", 0.0, 0.3333, 0.4986], ["Si", 0.1667, 0.6667, 0.4553], ["Si", 0.3333, 0.0, 0.4553], ["Si", 0.1667, 0.1667, 0.4553], ["Si", 0.3333, 0.5, 0.4553], ["Si", 0.5, 0.8333, 0.4553], ["Si", 0.5, 0.3333, 0.4553], ["Si", 0.6667, 0.6667, 0.4553], ["Si", 0.8333, 0.0, 0.4553], ["Si", 0.6667, 0.1667, 0.4553], ["Si", 0.8333, 0.5, 0.4553], ["Si", 0.0, 0.8333, 0.4553], ["Si", 0.0, 0.3333, 0.4553], ["C", 1.0, 0.5, 0.441], ["C", 0.1667, 0.8333, 0.441], ["C", 0.0, 0.0, 0.441], ["C", 0.1667, 0.3333, 0.441], ["C", 0.3333, 0.6667, 0.441], ["C", 0.3333, 0.1667, 0.441], ["C", 0.5, 0.5, 0.441], ["C", 0.6667, 0.8333, 0.441], ["C", 0.5, 1.0, 0.441], ["C", 0.6667, 0.3333, 0.441], ["C", 0.8333, 0.6667, 0.441], ["C", 0.8333, 0.1667, 0.441], ["Si", 1.0, 0.5, 0.3976], ["Si", 0.1667, 0.8333, 0.3976], ["Si", 0.0, 0.0, 0.3976], ["Si", 0.1667, 0.3333, 0.3976], ["Si", 0.3333, 0.6667, 0.3976], ["Si", 0.3333, 0.1667, 0.3976], ["Si", 0.5, 0.5, 0.3976], ["Si", 0.6667, 0.8333, 0.3976], ["Si", 0.5, 1.0, 0.3976], ["Si", 0.6667, 0.3333, 0.3976], ["Si", 0.8333, 0.6667, 0.3976], ["Si", 0.8333, 0.1667, 0.3976], ["C", 0.1667, 0.6667, 0.3831], ["C", 0.3333, 0.0, 0.3831], ["C", 0.1667, 0.1667, 0.3831], ["C", 0.3333, 0.5, 0.3831], ["C", 0.5, 0.8333, 0.3831], ["C", 0.5, 0.3333, 0.3831], ["C", 0.6667, 0.6667, 0.3831], ["C", 0.8333, 0.0, 0.3831], ["C", 0.6667, 0.1667, 0.3831], ["C", 0.8333, 0.5, 0.3831], ["C", 0.0, 0.8333, 0.3831], ["C", 0.0, 0.3333, 0.3831], ["H", 0.1667, 0.6667, 0.3586], ["H", 0.3333, 0.0, 0.3586], ["H", 0.1667, 0.1667, 0.3586], ["H", 0.3333, 0.5, 0.3586], ["H", 0.5, 0.8333, 0.3586], ["H", 0.5, 0.3333, 0.3586], ["H", 0.6667, 0.6667, 0.3586], ["H", 0.8333, 0.0, 0.3586], ["H", 0.6667, 0.1667, 0.3586], ["H", 0.8333, 0.5, 0.3586], ["H", 0.0, 0.8333, 0.3586], ["H", 0.0, 0.3333, 0.3586], ["Si", 0.9979, 0.5042, 0.9987], ["Si", 0.1655, 0.8312, 0.0006], ["Si", 0.9985, 0.9988, 0.9983], ["Si", 0.1651, 0.3312, 0.0081], ["Si", 0.3322, 0.6631, 0.0012], ["Si", 0.3322, 0.1633, 0.9991], ["Si", 0.5005, 0.4944, 0.9999], ["Si", 0.6628, 0.8278, 0.9985], ["Si", 0.4967, 0.9952, 0.9999], ["Si", 0.6622, 0.3306, 0.9988], ["Si", 0.8287, 0.6638, 0.0002], ["Si", 0.8326, 0.1681, 0.9976], ["C", 0.1653, 0.6645, 0.0147], ["C", 0.3311, 0.9977, 0.0146], ["C", 0.1645, 0.1635, 0.0144], ["C", 0.334, 0.4971, 0.0145], ["C", 0.499, 0.8298, 0.0147], ["C", 0.4969, 0.3291, 0.0147], ["C", 0.6635, 0.6633, 0.0146], ["C", 0.8315, 0.9992, 0.0121], ["C", 0.6654, 0.1646, 0.0131], ["C", 0.8305, 0.4977, 0.0141], ["C", 0.998, 0.8322, 0.0137], ["C", 0.9992, 0.3356, 0.0136], ["Si", 0.1662, 0.6667, 0.0579], ["Si", 0.3333, 0.9998, 0.0576], ["Si", 0.1663, 0.1653, 0.0584], ["Si", 0.3344, 0.5002, 0.0587], ["Si", 0.5003, 0.8333, 0.0577], ["Si", 0.5001, 0.3326, 0.0576], ["Si", 0.6663, 0.6661, 0.0576], ["Si", 0.8323, 0.9994, 0.0566], ["Si", 0.6662, 0.1661, 0.057], ["Si", 0.8326, 0.4997, 0.0574], ["Si", 0.9994, 0.8331, 0.0574], ["Si", 0.999, 0.3339, 0.0582], ["C", 0.1667, 0.5, 0.0721], ["C", 0.3333, 0.8333, 0.0721], ["C", 0.1667, 1.0, 0.0721], ["C", 0.3333, 0.3333, 0.0721], ["C", 0.5, 0.6667, 0.0721], ["C", 0.5, 0.1667, 0.0721], ["C", 0.6667, 0.5, 0.0721], ["C", 0.8333, 0.8333, 0.0721], ["C", 0.6667, 1.0, 0.0721], ["C", 0.8333, 0.3333, 0.0721], ["C", 0.0, 0.6667, 0.0721], ["C", 0.0, 0.1667, 0.0721], ["Si", 0.1667, 0.5, 0.1155], ["Si", 0.3333, 0.8333, 0.1155], ["Si", 0.1667, 1.0, 0.1155], ["Si", 0.3333, 0.3333, 0.1155], ["Si", 0.5, 0.6667, 0.1155], ["Si", 0.5, 0.1667, 0.1155], ["Si", 0.6667, 0.5, 0.1155], ["Si", 0.8333, 0.8333, 0.1155], ["Si", 0.6667, 1.0, 0.1155], ["Si", 0.8333, 0.3333, 0.1155], ["Si", 0.0, 0.6667, 0.1155], ["Si", 0.0, 0.1667, 0.1155], ["C", 0.1667, 0.6667, 0.13], ["C", 0.3333, 0.0, 0.13], ["C", 0.1667, 0.1667, 0.13], ["C", 0.3333, 0.5, 0.13], ["C", 0.5, 0.8333, 0.13], ["C", 0.5, 0.3333, 0.13], ["C", 0.6667, 0.6667, 0.13], ["C", 0.8333, 0.0, 0.13], ["C", 0.6667, 0.1667, 0.13], ["C", 0.8333, 0.5, 0.13], ["C", 0.0, 0.8333, 0.13], ["C", 0.0, 0.3333, 0.13], ["Si", 0.1667, 0.6667, 0.1733], ["Si", 0.3333, 0.0, 0.1733], ["Si", 0.1667, 0.1667, 0.1733], ["Si", 0.3333, 0.5, 0.1733], ["Si", 0.5, 0.8333, 0.1733], ["Si", 0.5, 0.3333, 0.1733], ["Si", 0.6667, 0.6667, 0.1733], ["Si", 0.8333, 0.0, 0.1733], ["Si", 0.6667, 0.1667, 0.1733], ["Si", 0.8333, 0.5, 0.1733], ["Si", 0.0, 0.8333, 0.1733], ["Si", 0.0, 0.3333, 0.1733], ["C", 1.0, 0.5, 0.1876], ["C", 0.1667, 0.8333, 0.1876], ["C", 0.0, 0.0, 0.1876], ["C", 0.1667, 0.3333, 0.1876], ["C", 0.3333, 0.6667, 0.1876], ["C", 0.3333, 0.1667, 0.1876], ["C", 0.5, 0.5, 0.1876], ["C", 0.6667, 0.8333, 0.1876], ["C", 0.5, 1.0, 0.1876], ["C", 0.6667, 0.3333, 0.1876], ["C", 0.8333, 0.6667, 0.1876], ["C", 0.8333, 0.1667, 0.1876], ["Si", 1.0, 0.5, 0.231], ["Si", 0.1667, 0.8333, 0.231], ["Si", 0.0, 0.0, 0.231], ["Si", 0.1667, 0.3333, 0.231], ["Si", 0.3333, 0.6667, 0.231], ["Si", 0.3333, 0.1667, 0.231], ["Si", 0.5, 0.5, 0.231], ["Si", 0.6667, 0.8333, 0.231], ["Si", 0.5, 1.0, 0.231], ["Si", 0.6667, 0.3333, 0.231], ["Si", 0.8333, 0.6667, 0.231], ["Si", 0.8333, 0.1667, 0.231], ["C", 0.1667, 0.6667, 0.2455], ["C", 0.3333, 0.0, 0.2455], ["C", 0.1667, 0.1667, 0.2455], ["C", 0.3333, 0.5, 0.2455], ["C", 0.5, 0.8333, 0.2455], ["C", 0.5, 0.3333, 0.2455], ["C", 0.6667, 0.6667, 0.2455], ["C", 0.8333, 0.0, 0.2455], ["C", 0.6667, 0.1667, 0.2455], ["C", 0.8333, 0.5, 0.2455], ["C", 0.0, 0.8333, 0.2455], ["C", 0.0, 0.3333, 0.2455], ["H", 0.1667, 0.6667, 0.27], ["H", 0.3333, 0.0, 0.27], ["H", 0.1667, 0.1667, 0.27], ["H", 0.3333, 0.5, 0.27], ["H", 0.5, 0.8333, 0.27], ["H", 0.5, 0.3333, 0.27], ["H", 0.6667, 0.6667, 0.27], ["H", 0.8333, 0.0, 0.27], ["H", 0.6667, 0.1667, 0.27], ["H", 0.8333, 0.5, 0.27], ["H", 0.0, 0.8333, 0.27], ["H", 0.0, 0.3333, 0.27], ["Zr", 0.1658, 0.2903, 0.882], ["O", 0.9849, 0.969, 0.7811], ["O", 0.6697, 0.3266, 0.6692], ["O", 0.4315, 0.6743, 0.7176], ["Zr", 0.3331, 0.802, 0.9381], ["O", 0.5061, 0.5173, 0.6656], ["O", 0.5193, 0.4026, 0.8379], ["O", 0.4244, 0.1207, 0.8014], ["Zr", 0.6282, 0.6474, 0.9311], ["Zr", 0.0201, 0.2108, 0.6992], ["Zr", 0.2119, 0.8321, 0.8712], ["O", 0.3678, 0.0293, 0.8601], ["O", 0.1797, 0.1494, 0.7133], ["Ti", 0.3465, 0.5064, 0.6935], ["Ti", 0.9, 0.5585, 0.7625], ["O", 0.2904, 0.7201, 0.8467], ["N", 0.3688, 0.7876, 0.7768], ["O", 0.4981, 0.3653, 0.7699], ["Zr", 0.652, 0.1673, 0.7015], ["O", 0.9938, 0.2491, 0.7813], ["O", 0.7015, 0.7182, 0.7202], ["O", 0.6528, 0.805, 0.9614], ["O", 0.6121, 0.2572, 0.8563], ["O", 0.8211, 0.7388, 0.9054], ["Ti", 0.8387, 0.8605, 0.6925], ["O", 0.7518, 0.6533, 0.8428], ["O", 0.2361, 0.1907, 0.842], ["O", 0.6084, 0.918, 0.8529], ["O", 0.098, 0.3897, 0.9089], ["O", 0.4767, 0.9697, 0.9631], ["O", 0.824, 0.6652, 0.9625], ["O", 0.4457, 0.6142, 0.8364], ["Ti", 0.1655, 0.0795, 0.9309], ["O", 0.0096, 0.5187, 0.6666], ["O", 0.5095, 0.1598, 0.914], ["N", 0.4029, 0.5511, 0.7775], ["O", 0.8431, 0.1762, 0.6678], ["N", 0.0659, 0.6145, 0.738], ["O", 0.7981, 0.5224, 0.7223], ["Ti", 0.0822, 0.0162, 0.7442], ["O", 0.1572, 0.6914, 0.9086], ["Ti", 0.2075, 0.7875, 0.7574], ["Ti", 0.3374, 0.3888, 0.753], ["N", 0.9011, 0.9786, 0.8348], ["O", 0.9092, 0.0134, 0.7222], ["O", 0.4939, 0.6674, 0.9017], ["Zr", 0.9486, 0.9034, 0.8777], ["N", 0.3227, 0.1577, 0.9604], ["O", 0.4635, 0.1661, 0.7154], ["O", 0.3426, 0.6626, 0.6652], ["Zr", 0.9081, 0.3434, 0.9258], ["O", 0.7838, 0.1874, 0.8968], ["O", 0.3017, 0.2566, 0.9087], ["Ti", 0.4381, 0.8353, 0.6938], ["O", 0.1637, 0.8153, 0.9627], ["O", 0.0293, 0.8596, 0.7152], ["O", 0.5009, 0.4882, 0.9622], ["Ti", 0.4608, 0.1805, 0.761], ["O", 0.0709, 0.309, 0.8415], ["Ti", 0.8151, 0.2014, 0.7663], ["Zr", 0.8998, 0.7875, 0.8089], ["O", 0.6687, 0.7802, 0.7972], ["N", 0.8242, 0.677, 0.6708], ["O", 0.7106, 0.0021, 0.7744], ["O", 0.0445, 0.8263, 0.8465], ["O", 0.6335, 0.1928, 0.7536], ["O", 0.648, 0.3302, 0.9617], ["Zr", 0.0799, 0.1613, 0.8099], ["O", 0.023, 0.0981, 0.8987], ["N", 0.1151, 0.9101, 0.9062], ["O", 0.178, 0.3484, 0.6655], ["O", 0.7884, 0.1708, 0.8202], ["O", 0.1991, 0.3969, 0.7221], ["Zr", 0.5872, 0.0883, 0.8812], ["O", 0.1575, 0.8366, 0.6647], ["O", 0.8618, 0.2385, 0.7242], ["O", 0.5931, 0.4591, 0.9065], ["Ti", 0.4596, 0.7402, 0.867], ["O", 0.2841, 0.8332, 0.7132], ["Zr", 0.009, 0.6611, 0.6964], ["O", 0.9902, 0.5139, 0.9612], ["Ti", 0.7364, 0.9776, 0.819], ["O", 0.6885, 0.8486, 0.6667], ["O", 0.8928, 0.4701, 0.8452], ["O", 0.8546, 0.392, 0.7827], ["Ti", 0.3096, 0.6346, 0.8066], ["O", 0.9904, 0.0158, 0.6658], ["Ti", 0.9494, 0.3757, 0.8215], ["Zr", 0.9798, 0.6914, 0.9299], ["O", 0.4254, 0.8739, 0.8961], ["O", 0.7666, 0.6083, 0.7825], ["Ti", 0.6626, 0.5514, 0.7008], ["O", 0.0204, 0.0121, 0.9612], ["O", 0.1233, 0.5264, 0.8031], ["O", 0.0428, 0.7427, 0.784], ["O", 0.3287, 0.65, 0.9639], ["Ti", 0.4184, 0.1956, 0.8374], ["Zr", 0.7189, 0.4749, 0.868], ["Zr", 0.2711, 0.0209, 0.6963], ["O", 0.2526, 0.9941, 0.7509], ["Ti", 0.4894, 0.2906, 0.9343], ["O", 0.4599, 0.447, 0.7172], ["Zr", 0.5524, 0.7955, 0.757], ["Zr", 0.5695, 0.5502, 0.8051], ["N", 0.4953, 0.0027, 0.6687], ["O", 0.8535, 0.2001, 0.9613], ["O", 0.8641, 0.501, 0.9062], ["O", 0.5861, 0.9499, 0.7206], ["O", 0.2156, 0.2084, 0.7716], ["O", 0.3236, 0.161, 0.663]]}, "structure_after_r2scan": {"lattice_angstrom": [[9.228, 5.328, 0.0], [-9.228, 5.328, 0.0], [0.0, 0.0, 43.597]], "sites_fractional": [["Si", 0.0016, 0.5041, 0.6292], ["Si", 0.1658, 0.8364, 0.6274], ["Si", 0.0002, 0.0057, 0.628], ["Si", 0.1697, 0.3379, 0.6272], ["Si", 0.3353, 0.6687, 0.6274], ["Si", 0.3329, 0.1686, 0.6267], ["Si", 0.5024, 0.5045, 0.6277], ["Si", 0.6708, 0.8383, 0.6286], ["Si", 0.4997, 0.0028, 0.6291], ["Si", 0.667, 0.334, 0.6307], ["Si", 0.8316, 0.6698, 0.6301], ["Si", 0.835, 0.1702, 0.6295], ["C", 0.1681, 0.6695, 0.6141], ["C", 0.3336, 0.0013, 0.6134], ["C", 0.1664, 0.1699, 0.6134], ["C", 0.3354, 0.5029, 0.6134], ["C", 0.5024, 0.8364, 0.6146], ["C", 0.5025, 0.3367, 0.6147], ["C", 0.6683, 0.6707, 0.6141], ["C", 0.8342, 0.0046, 0.6139], ["C", 0.6679, 0.1693, 0.6151], ["C", 0.8329, 0.5024, 0.6157], ["C", 0.9983, 0.8363, 0.6145], ["C", 0.001, 0.3369, 0.6147], ["Si", 0.1668, 0.6669, 0.5708], ["Si", 0.3335, 0.9998, 0.5706], ["Si", 0.166, 0.1669, 0.5705], ["Si", 0.3337, 0.5003, 0.5704], ["Si", 0.5007, 0.8341, 0.571], ["Si", 0.5011, 0.334, 0.5711], ["Si", 0.6673, 0.6674, 0.5709], ["Si", 0.8333, 0.0008, 0.5708], ["Si", 0.6669, 0.1671, 0.5714], ["Si", 0.8328, 0.5003, 0.5716], ["Si", 0.999, 0.8335, 0.571], ["Si", 0.9997, 0.3337, 0.5711], ["C", 0.1667, 0.5, 0.5565], ["C", 0.3333, 0.8333, 0.5565], ["C", 0.1667, 1.0, 0.5565], ["C", 0.3333, 0.3333, 0.5565], ["C", 0.5, 0.6667, 0.5565], ["C", 0.5, 0.1667, 0.5565], ["C", 0.6667, 0.5, 0.5565], ["C", 0.8333, 0.8333, 0.5565], ["C", 0.6667, 1.0, 0.5565], ["C", 0.8333, 0.3333, 0.5565], ["C", 0.0, 0.6667, 0.5565], ["C", 0.0, 0.1667, 0.5565], ["Si", 0.1667, 0.5, 0.5131], ["Si", 0.3333, 0.8333, 0.5131], ["Si", 0.1667, 1.0, 0.5131], ["Si", 0.3333, 0.3333, 0.5131], ["Si", 0.5, 0.6667, 0.5131], ["Si", 0.5, 0.1667, 0.5131], ["Si", 0.6667, 0.5, 0.5131], ["Si", 0.8333, 0.8333, 0.5131], ["Si", 0.6667, 1.0, 0.5131], ["Si", 0.8333, 0.3333, 0.5131], ["Si", 0.0, 0.6667, 0.5131], ["Si", 0.0, 0.1667, 0.5131], ["C", 0.1667, 0.6667, 0.4986], ["C", 0.3333, 0.0, 0.4986], ["C", 0.1667, 0.1667, 0.4986], ["C", 0.3333, 0.5, 0.4986], ["C", 0.5, 0.8333, 0.4986], ["C", 0.5, 0.3333, 0.4986], ["C", 0.6667, 0.6667, 0.4986], ["C", 0.8333, 0.0, 0.4986], ["C", 0.6667, 0.1667, 0.4986], ["C", 0.8333, 0.5, 0.4986], ["C", 0.0, 0.8333, 0.4986], ["C", 0.0, 0.3333, 0.4986], ["Si", 0.1667, 0.6667, 0.4553], ["Si", 0.3333, 0.0, 0.4553], ["Si", 0.1667, 0.1667, 0.4553], ["Si", 0.3333, 0.5, 0.4553], ["Si", 0.5, 0.8333, 0.4553], ["Si", 0.5, 0.3333, 0.4553], ["Si", 0.6667, 0.6667, 0.4553], ["Si", 0.8333, 0.0, 0.4553], ["Si", 0.6667, 0.1667, 0.4553], ["Si", 0.8333, 0.5, 0.4553], ["Si", 0.0, 0.8333, 0.4553], ["Si", 0.0, 0.3333, 0.4553], ["C", 1.0, 0.5, 0.441], ["C", 0.1667, 0.8333, 0.441], ["C", 0.0, 0.0, 0.441], ["C", 0.1667, 0.3333, 0.441], ["C", 0.3333, 0.6667, 0.441], ["C", 0.3333, 0.1667, 0.441], ["C", 0.5, 0.5, 0.441], ["C", 0.6667, 0.8333, 0.441], ["C", 0.5, 1.0, 0.441], ["C", 0.6667, 0.3333, 0.441], ["C", 0.8333, 0.6667, 0.441], ["C", 0.8333, 0.1667, 0.441], ["Si", 1.0, 0.5, 0.3976], ["Si", 0.1667, 0.8333, 0.3976], ["Si", 0.0, 0.0, 0.3976], ["Si", 0.1667, 0.3333, 0.3976], ["Si", 0.3333, 0.6667, 0.3976], ["Si", 0.3333, 0.1667, 0.3976], ["Si", 0.5, 0.5, 0.3976], ["Si", 0.6667, 0.8333, 0.3976], ["Si", 0.5, 1.0, 0.3976], ["Si", 0.6667, 0.3333, 0.3976], ["Si", 0.8333, 0.6667, 0.3976], ["Si", 0.8333, 0.1667, 0.3976], ["C", 0.1667, 0.6667, 0.3831], ["C", 0.3333, 0.0, 0.3831], ["C", 0.1667, 0.1667, 0.3831], ["C", 0.3333, 0.5, 0.3831], ["C", 0.5, 0.8333, 0.3831], ["C", 0.5, 0.3333, 0.3831], ["C", 0.6667, 0.6667, 0.3831], ["C", 0.8333, 0.0, 0.3831], ["C", 0.6667, 0.1667, 0.3831], ["C", 0.8333, 0.5, 0.3831], ["C", 0.0, 0.8333, 0.3831], ["C", 0.0, 0.3333, 0.3831], ["H", 0.1667, 0.6667, 0.3586], ["H", 0.3333, 0.0, 0.3586], ["H", 0.1667, 0.1667, 0.3586], ["H", 0.3333, 0.5, 0.3586], ["H", 0.5, 0.8333, 0.3586], ["H", 0.5, 0.3333, 0.3586], ["H", 0.6667, 0.6667, 0.3586], ["H", 0.8333, 0.0, 0.3586], ["H", 0.6667, 0.1667, 0.3586], ["H", 0.8333, 0.5, 0.3586], ["H", 0.0, 0.8333, 0.3586], ["H", 0.0, 0.3333, 0.3586], ["Si", 0.9978, 0.5023, 0.9992], ["Si", 0.1665, 0.8299, 0.0005], ["Si", 0.9991, 0.9975, 0.9986], ["Si", 0.1653, 0.3306, 0.0077], ["Si", 0.3325, 0.6635, 0.0008], ["Si", 0.3329, 0.1615, 0.9991], ["Si", 0.5004, 0.4933, 0.0], ["Si", 0.6633, 0.8262, 0.9984], ["Si", 0.498, 0.9947, 0.0004], ["Si", 0.6627, 0.3282, 0.9986], ["Si", 0.8296, 0.6625, 0.0001], ["Si", 0.8324, 0.1652, 0.9989], ["C", 0.1656, 0.6634, 0.0148], ["C", 0.3317, 0.9963, 0.0148], ["C", 0.1652, 0.1632, 0.0144], ["C", 0.334, 0.497, 0.0144], ["C", 0.4999, 0.8291, 0.0147], ["C", 0.4978, 0.3281, 0.0146], ["C", 0.6643, 0.6624, 0.0146], ["C", 0.8317, 0.9969, 0.0125], ["C", 0.6657, 0.1635, 0.0137], ["C", 0.8302, 0.4961, 0.0141], ["C", 0.9989, 0.831, 0.0137], ["C", 0.9994, 0.3342, 0.014], ["Si", 0.1663, 0.6665, 0.0577], ["Si", 0.3334, 0.9995, 0.0576], ["Si", 0.1665, 0.1655, 0.0583], ["Si", 0.3342, 0.5001, 0.0585], ["Si", 0.5003, 0.833, 0.0576], ["Si", 0.5002, 0.3322, 0.0575], ["Si", 0.6664, 0.6658, 0.0575], ["Si", 0.8322, 0.9986, 0.0567], ["Si", 0.6661, 0.1658, 0.0571], ["Si", 0.8324, 0.4993, 0.0573], ["Si", 0.9994, 0.8328, 0.0572], ["Si", 0.9994, 0.3338, 0.0582], ["C", 0.1667, 0.5, 0.0721], ["C", 0.3333, 0.8333, 0.0721], ["C", 0.1667, 1.0, 0.0721], ["C", 0.3333, 0.3333, 0.0721], ["C", 0.5, 0.6667, 0.0721], ["C", 0.5, 0.1667, 0.0721], ["C", 0.6667, 0.5, 0.0721], ["C", 0.8333, 0.8333, 0.0721], ["C", 0.6667, 1.0, 0.0721], ["C", 0.8333, 0.3333, 0.0721], ["C", 0.0, 0.6667, 0.0721], ["C", 0.0, 0.1667, 0.0721], ["Si", 0.1667, 0.5, 0.1155], ["Si", 0.3333, 0.8333, 0.1155], ["Si", 0.1667, 1.0, 0.1155], ["Si", 0.3333, 0.3333, 0.1155], ["Si", 0.5, 0.6667, 0.1155], ["Si", 0.5, 0.1667, 0.1155], ["Si", 0.6667, 0.5, 0.1155], ["Si", 0.8333, 0.8333, 0.1155], ["Si", 0.6667, 1.0, 0.1155], ["Si", 0.8333, 0.3333, 0.1155], ["Si", 0.0, 0.6667, 0.1155], ["Si", 0.0, 0.1667, 0.1155], ["C", 0.1667, 0.6667, 0.13], ["C", 0.3333, 0.0, 0.13], ["C", 0.1667, 0.1667, 0.13], ["C", 0.3333, 0.5, 0.13], ["C", 0.5, 0.8333, 0.13], ["C", 0.5, 0.3333, 0.13], ["C", 0.6667, 0.6667, 0.13], ["C", 0.8333, 0.0, 0.13], ["C", 0.6667, 0.1667, 0.13], ["C", 0.8333, 0.5, 0.13], ["C", 0.0, 0.8333, 0.13], ["C", 0.0, 0.3333, 0.13], ["Si", 0.1667, 0.6667, 0.1733], ["Si", 0.3333, 0.0, 0.1733], ["Si", 0.1667, 0.1667, 0.1733], ["Si", 0.3333, 0.5, 0.1733], ["Si", 0.5, 0.8333, 0.1733], ["Si", 0.5, 0.3333, 0.1733], ["Si", 0.6667, 0.6667, 0.1733], ["Si", 0.8333, 0.0, 0.1733], ["Si", 0.6667, 0.1667, 0.1733], ["Si", 0.8333, 0.5, 0.1733], ["Si", 0.0, 0.8333, 0.1733], ["Si", 0.0, 0.3333, 0.1733], ["C", 1.0, 0.5, 0.1876], ["C", 0.1667, 0.8333, 0.1876], ["C", 0.0, 0.0, 0.1876], ["C", 0.1667, 0.3333, 0.1876], ["C", 0.3333, 0.6667, 0.1876], ["C", 0.3333, 0.1667, 0.1876], ["C", 0.5, 0.5, 0.1876], ["C", 0.6667, 0.8333, 0.1876], ["C", 0.5, 1.0, 0.1876], ["C", 0.6667, 0.3333, 0.1876], ["C", 0.8333, 0.6667, 0.1876], ["C", 0.8333, 0.1667, 0.1876], ["Si", 1.0, 0.5, 0.231], ["Si", 0.1667, 0.8333, 0.231], ["Si", 0.0, 0.0, 0.231], ["Si", 0.1667, 0.3333, 0.231], ["Si", 0.3333, 0.6667, 0.231], ["Si", 0.3333, 0.1667, 0.231], ["Si", 0.5, 0.5, 0.231], ["Si", 0.6667, 0.8333, 0.231], ["Si", 0.5, 1.0, 0.231], ["Si", 0.6667, 0.3333, 0.231], ["Si", 0.8333, 0.6667, 0.231], ["Si", 0.8333, 0.1667, 0.231], ["C", 0.1667, 0.6667, 0.2455], ["C", 0.3333, 0.0, 0.2455], ["C", 0.1667, 0.1667, 0.2455], ["C", 0.3333, 0.5, 0.2455], ["C", 0.5, 0.8333, 0.2455], ["C", 0.5, 0.3333, 0.2455], ["C", 0.6667, 0.6667, 0.2455], ["C", 0.8333, 0.0, 0.2455], ["C", 0.6667, 0.1667, 0.2455], ["C", 0.8333, 0.5, 0.2455], ["C", 0.0, 0.8333, 0.2455], ["C", 0.0, 0.3333, 0.2455], ["H", 0.1667, 0.6667, 0.27], ["H", 0.3333, 0.0, 0.27], ["H", 0.1667, 0.1667, 0.27], ["H", 0.3333, 0.5, 0.27], ["H", 0.5, 0.8333, 0.27], ["H", 0.5, 0.3333, 0.27], ["H", 0.6667, 0.6667, 0.27], ["H", 0.8333, 0.0, 0.27], ["H", 0.6667, 0.1667, 0.27], ["H", 0.8333, 0.5, 0.27], ["H", 0.0, 0.8333, 0.27], ["H", 0.0, 0.3333, 0.27], ["Zr", 0.1586, 0.2811, 0.8849], ["O", 0.0018, 0.9613, 0.7831], ["O", 0.6672, 0.3264, 0.6687], ["O", 0.4316, 0.6753, 0.7178], ["Zr", 0.3422, 0.8119, 0.9377], ["O", 0.506, 0.5171, 0.6654], ["O", 0.5217, 0.4017, 0.836], ["O", 0.4387, 0.1281, 0.8008], ["Zr", 0.631, 0.6418, 0.9321], ["Zr", 0.023, 0.2105, 0.6981], ["Zr", 0.2156, 0.8287, 0.8709], ["O", 0.374, 0.0198, 0.857], ["O", 0.1795, 0.1511, 0.7135], ["Ti", 0.348, 0.5089, 0.6931], ["Ti", 0.896, 0.5462, 0.763], ["O", 0.2832, 0.7056, 0.8469], ["N", 0.3493, 0.7757, 0.778], ["O", 0.4785, 0.354, 0.7691], ["Zr", 0.6499, 0.1671, 0.6998], ["O", 0.9199, 0.177, 0.7933], ["O", 0.7028, 0.7133, 0.7194], ["O", 0.6549, 0.8026, 0.9613], ["O", 0.6043, 0.2613, 0.8598], ["O", 0.8212, 0.7228, 0.9049], ["Ti", 0.8354, 0.8555, 0.692], ["O", 0.7482, 0.6529, 0.8431], ["O", 0.2395, 0.185, 0.8435], ["O", 0.6105, 0.8983, 0.8518], ["O", 0.0904, 0.3766, 0.9124], ["O", 0.4825, 0.9739, 0.9636], ["O", 0.8256, 0.6627, 0.9625], ["O", 0.4366, 0.6011, 0.8355], ["Ti", 0.1658, 0.0705, 0.9317], ["O", 0.0075, 0.5179, 0.6667], ["O", 0.5041, 0.1438, 0.9123], ["N", 0.4047, 0.5558, 0.7766], ["O", 0.8424, 0.1757, 0.6676], ["N", 0.0605, 0.6093, 0.7382], ["O", 0.7934, 0.5166, 0.7228], ["Ti", 0.0718, 0.0154, 0.7441], ["O", 0.1634, 0.6903, 0.9088], ["Ti", 0.1997, 0.7858, 0.7578], ["Ti", 0.3296, 0.3911, 0.7527], ["N", 0.9016, 0.9689, 0.8355], ["O", 0.9071, 0.0111, 0.723], ["O", 0.5023, 0.6626, 0.9009], ["Zr", 0.9468, 0.8938, 0.8781], ["N", 0.3238, 0.1514, 0.9605], ["O", 0.4598, 0.1585, 0.7147], ["O", 0.3432, 0.6639, 0.6653], ["Zr", 0.898, 0.3325, 0.9278], ["O", 0.7746, 0.1713, 0.9001], ["O", 0.2987, 0.2458, 0.9096], ["Ti", 0.4345, 0.8351, 0.6947], ["O", 0.1669, 0.8155, 0.9626], ["O", 0.0282, 0.8584, 0.716], ["O", 0.5006, 0.4867, 0.9626], ["Ti", 0.4535, 0.1757, 0.7605], ["O", 0.0571, 0.2878, 0.8454], ["Ti", 0.7964, 0.1934, 0.764], ["Zr", 0.899, 0.7778, 0.8098], ["O", 0.6726, 0.784, 0.7955], ["N", 0.8252, 0.6756, 0.6708], ["O", 0.6675, 0.0029, 0.7785], ["O", 0.0434, 0.816, 0.8469], ["O", 0.6381, 0.2074, 0.7507], ["O", 0.6508, 0.3226, 0.9613], ["Zr", 0.0803, 0.151, 0.8128], ["O", 0.0187, 0.0859, 0.9], ["N", 0.1164, 0.9034, 0.9061], ["O", 0.1789, 0.3477, 0.6651], ["O", 0.7553, 0.1569, 0.8355], ["O", 0.1962, 0.4005, 0.721], ["Zr", 0.5994, 0.0814, 0.8764], ["O", 0.1555, 0.8349, 0.665], ["O", 0.8658, 0.2338, 0.7245], ["O", 0.5912, 0.4495, 0.9075], ["Ti", 0.4596, 0.7304, 0.8668], ["O", 0.2795, 0.8322, 0.7138], ["Zr", 0.0063, 0.6597, 0.6962], ["O", 0.9898, 0.5107, 0.9617], ["Ti", 0.7462, 0.9875, 0.8186], ["O", 0.69, 0.847, 0.6665], ["O", 0.8853, 0.4601, 0.8455], ["O", 0.8573, 0.3767, 0.7837], ["Ti", 0.2949, 0.6167, 0.8076], ["O", 0.991, 0.0134, 0.6661], ["Ti", 0.9281, 0.3449, 0.8252], ["Zr", 0.9831, 0.6829, 0.9301], ["O", 0.4308, 0.869, 0.8945], ["O", 0.7632, 0.5964, 0.7834], ["Ti", 0.6609, 0.5466, 0.7005], ["O", 0.0201, 0.0095, 0.9615], ["O", 0.1171, 0.4801, 0.8047], ["O", 0.0378, 0.7247, 0.7856], ["O", 0.3313, 0.6569, 0.9635], ["Ti", 0.4227, 0.1955, 0.8378], ["Zr", 0.7185, 0.4768, 0.8693], ["Zr", 0.2651, 0.0193, 0.6965], ["O", 0.2511, 0.9994, 0.7517], ["Ti", 0.49, 0.274, 0.933], ["O", 0.4566, 0.4466, 0.7169], ["Zr", 0.5386, 0.795, 0.7591], ["Zr", 0.5683, 0.5515, 0.8047], ["N", 0.4946, 0.9991, 0.6687], ["O", 0.853, 0.1928, 0.9626], ["O", 0.8654, 0.4941, 0.9066], ["O", 0.583, 0.951, 0.7213], ["O", 0.1858, 0.2188, 0.7709], ["O", 0.3215, 0.1591, 0.6632]]}, "definitions": "The barrier for holes is the channel's valence edge less the insulator's, and that for electrons is the insulator's conduction edge less the channel's. By our own rule, the glass's valence edge passes over one filled level for every 20 anions, which in oxides usually puts it 0.2 to 0.7 eV under the highest, and with nitrogen can put it further. Its conduction edge passes over up to as many empty levels that are spread over fewer than ten atoms.", "run_times": ["r²SCAN and HSE06 on the channel's crystal (8 atoms): 8 s on 16 vCPUs (Intel Xeon).", "melt, quench and vibrations of the glass with PET-MAD, 6 runs (99 atoms): 1,446 to 2,014 s each on 4 vCPUs (AMD EPYC).", "r²SCAN relaxation of the glass in the DFT code, 6 runs (99 atoms): 172 to 672 s each on 16 vCPUs (AMD EPYC).", "levels of the glass in the DFT code, once with HSE06 and twice with dielectric-dependent PBE0, 6 runs (99 atoms): 223 to 360 s each on 16 vCPUs (AMD EPYC, Intel Xeon).", "melt and quench of the insulator on the channel with PET-MAD, 10 runs (278 atoms): 1,147 to 1,935 s each on 16 vCPUs (AMD EPYC, Intel Xeon).", "r²SCAN relaxation of the stack in the DFT code, 10 runs (374 atoms): 203 to 492 s each on 16 vCPUs (AMD EPYC)."]}